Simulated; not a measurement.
{"formula": "C14H12N2O4SZn", "space_group": "P-1", "property": "refractive index and optical absorption", "method": {"name": "r²SCAN+rVV10 by independent particles, moved to HSE06's gap, without excitons, local fields, phonons or spin–orbit coupling", "program": "dft", "known_error": "In our tests on three crystals of molecules or rare-gas atoms the refractive index was 6 to 9% too high, partly because their relaxed cells are denser than the measured ones."}, "notes": ["Local fields, which are strong in a molecule or a molecular ion, would lower the index most along its bonds, and can halve the birefringence, though they hardly changed a carbonate's.", "The onsets rest on HSE06's gap, which is too narrow in such crystals, and leave out excitons, which lower a real edge and so take back much of that error, or reverse it. In our two tests, that gap lay 0.3 and 0.4 eV above the measured edge of absorption.", "Coordinates of k are in the reciprocal axes of the conventional cell.", "The remaining notes are on the crystal's structure and ground state.", "In a crystal of molecules, the gap in r²SCAN+rVV10 was typically 35 to 45% narrower than by G₀W₀ in our tests."], "structure": {"cell": {"a": 8.391, "b": 8.63, "c": 10.336, "alpha": 114.26, "beta": 103.21, "gamma": 97.52}, "sites": [["N", "2i", 0.0334, 0.24, 0.3646], ["N", "2i", 0.2438, 0.4545, 0.312], ["H", "2i", 0.0374, 0.3326, 0.7641], ["H", "2i", 0.1255, 0.0994, 0.8162], ["H", "2i", 0.1675, 0.9202, 0.4543], ["H", "2i", 0.1902, 0.5107, 0.0616], ["H", "2i", 0.2777, 0.9781, 0.822], ["H", "2i", 0.2778, 0.1014, 0.7217], ["H", "2i", 0.2888, 0.5987, 0.866], ["H", "2i", 0.3238, 0.3683, 0.0621], ["H", "2i", 0.4098, 0.5901, 0.1028], ["H", "2i", 0.438, 0.1203, 0.3724], ["H", "2i", 0.4788, 0.7955, 0.8177], ["H", "2i", 0.4791, 0.196, 0.6388], ["Zn", "2i", 0.0717, 0.2203, 0.1739], ["C", "2i", 0.0389, 0.3075, 0.6526], ["C", "2i", 0.0763, 0.834, 0.4699], ["C", "2i", 0.0765, 0.8672, 0.6152], ["C", "2i", 0.1471, 0.3813, 0.484], ["C", "2i", 0.1573, 0.4203, 0.6325], ["C", "2i", 0.1967, 0.0203, 0.7507], ["C", "2i", 0.2583, 0.4961, 0.4561], ["C", "2i", 0.2818, 0.5699, 0.7523], ["C", "2i", 0.3154, 0.5043, 0.1167], ["C", "2i", 0.3372, 0.56, 0.2779], ["C", "2i", 0.375, 0.6471, 0.5765], ["C", "2i", 0.3868, 0.6798, 0.7258], ["C", "2i", 0.451, 0.7175, 0.3923], ["C", "2i", 0.4718, 0.7598, 0.5397], ["O", "2i", 0.0819, 0.7412, 0.9727], ["O", "2i", 0.1906, 0.9175, 0.2412], ["O", "2i", 0.1911, 0.0549, 0.0765], ["O", "2i", 0.3844, 0.8746, 0.0933], ["S", "2i", 0.2178, 0.8967, 0.1012]], "relaxed_in": "r²SCAN+rVV10", "starting_structure": "a measured one from the Crystallography Open Database"}, "values": {"refractive_index_at_long_wavelengths": 1.86, "electronic_permittivity": 3.48, "refractive_index_at_589_nm": 1.95, "refractive_index_at_589_nm_by_polarisation": {"at 38° from a": 1.59, "at 40° from c": 2.0, "at 47° from b": 2.19}, "birefringence_at_long_wavelengths": 0.486, "birefringence_at_589_nm": 0.599, "abbe_number": 13, "onset_of_direct_absorption_at_1_per_μm_eV": 3.57, "onset_above_band_gap_eV": 0.12, "onset_of_direct_absorption_at_10_per_μm_eV": 3.77, "direct_absorption_at_589_nm_per_μm": 0, "efficiency_of_an_ideal_solar_cell_0.5_μm_thick_by_direct_absorption_percent": 1.0}, "ground_state": {"method": "r²SCAN+rVV10", "program": "dft", "energy_above_hull_meV_per_atom": 182, "magnetic_order": "none"}, "notes_on_the_results": {"notes": ["Every transition is moved up by 0.68 eV, which makes the least direct gap 3.57 eV, as in HSE06. The band gap in HSE06 is 3.45 eV, and without phonons nothing is absorbed between the two.", "The transition across r²SCAN+rVV10's least direct gap, at the zone-boundary point k = (0.5, −0.5, 0), is weak: its Kane energy 2|p|²/m is 0.34 eV, as a mean over polarisations. The first transition at that point whose mean Kane energy is 1 eV or more lies 0.55 eV higher.", "Some polarisation reaches 1 per μm at 3.57 eV, and at 3.73 eV all of them do, a spread of 0.16 eV. The first polarisation lies at 19° from c and the last at 22° from b, 86° apart.", "Up to 11 eV, the mean ε₂, smoothed by 0.1 eV, has 6 peaks, of which the lowest in energy and the most prominent are 5.6 at 4.1 eV, 4.7 at 4.5 eV, 2.4 at 5.4 eV and 1.9 at 7.8 eV.", "The remaining notes are on the crystal's structure and ground state.", "Its volume ends 7% smaller than in the measured structure from which it began. The calculation leaves out thermal and zero-point expansion."]}, "run_times": {"this_property": ["HSE06 single point with band energies (68 atoms, 18 k-points, bands at 7 k-points): 76 s on 32 vCPUs (Intel Xeon).", "r²SCAN+rVV10 single point with independent-particle optics (68 atoms, 36 k-points, 279 bands, k·p interpolation between the k-points): 1.8 min on 16 vCPUs (Intel Xeon).", "r²SCAN+rVV10 single point with independent-particle optics (68 atoms, 36 k-points, 1 k-point for the optics, 94 empty bands): 33 s on 16 vCPUs (AMD EPYC).", "Together these used 77 vCPU-minutes."]}}